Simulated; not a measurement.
{"material": "amorphous W₇₉Si₂₁", "nominal_atomic_percent": {"Si": 21.0, "W": 79.0}, "how_its_cells_were_made": "The learned potential PET-MAD-S 1.6 cooled 6 melts of about 100 atoms (starting temperature 3200 to 3500 K) at 35 to 39 K/ps, with its pressure corrected to DFT's, to 45% of their starting temperature, and then to 300 K in a few ps. VASP, in r²SCAN at one k-point, without spin, then relaxed each glass's atoms and volume at 0 K. So fast a quench leaves more disorder than a real glass has, and the composition may really crystallise or unmix.", "cell": "Number 6 of 6. One cell's values scatter about the glass's.", "atoms_in_the_cell": {"Si": 21, "W": 79}, "structure": {"method": "A learned potential's quench, relaxed in r²SCAN by VASP.", "cubic_cell_side_angstrom": 11.583, "positions_angstrom": {"Si": [[5.23, 6.0, 9.34], [6.01, 1.85, 8.46], [4.19, 2.85, 3.17], [4.24, 9.97, 10.28], [8.0, 3.88, 10.87], [2.71, 0.86, 6.83], [10.94, 2.61, 8.35], [5.9, 4.35, 2.34], [10.1, 4.6, 1.84], [1.98, 3.36, 10.2], [6.92, 0.99, 5.73], [2.05, 5.75, 8.04], [1.6, 6.63, 1.01], [1.77, 0.51, 4.66], [8.08, 8.08, 7.84], [5.1, 9.05, 6.84], [6.6, 4.44, 6.06], [7.32, 10.97, 2.61], [0.23, 11.17, 1.22], [0.43, 3.69, 3.58], [10.11, 9.12, 4.04]], "W": [[1.84, 1.79, 2.53], [4.82, 2.56, 6.43], [1.06, 0.84, 8.75], [4.55, 5.16, 4.49], [5.81, 4.79, 11.46], [5.56, 7.62, 11.41], [10.06, 9.07, 6.83], [4.34, 0.69, 4.38], [6.82, 4.14, 8.52], [0.87, 4.08, 0.83], [10.6, 0.35, 10.67], [0.2, 6.16, 3.0], [2.32, 10.57, 2.68], [7.74, 5.97, 1.15], [8.06, 3.28, 1.73], [3.6, 1.02, 9.55], [2.67, 4.78, 2.64], [6.2, 8.84, 9.19], [6.06, 6.75, 7.04], [0.86, 8.52, 4.75], [4.99, 11.5, 7.17], [3.28, 8.61, 0.71], [0.41, 5.26, 9.78], [11.21, 4.81, 7.0], [9.42, 10.24, 1.6], [4.28, 3.61, 9.39], [10.29, 3.07, 11.2], [4.78, 9.77, 2.6], [3.64, 7.76, 8.94], [7.08, 8.43, 2.43], [3.21, 7.43, 6.2], [8.87, 2.72, 6.55], [9.55, 4.52, 9.06], [3.63, 2.86, 0.61], [10.4, 6.73, 5.21], [6.27, 11.47, 9.79], [8.34, 8.28, 11.42], [11.19, 1.95, 5.48], [1.73, 10.42, 10.84], [10.06, 0.31, 7.75], [11.24, 11.27, 3.63], [10.58, 6.42, 0.13], [6.3, 10.31, 4.8], [1.35, 7.75, 10.25], [6.65, 2.92, 4.21], [1.89, 3.22, 7.66], [10.71, 1.88, 1.94], [9.39, 7.31, 2.56], [7.72, 6.37, 9.78], [7.54, 10.54, 7.3], [5.82, 1.28, 2.07], [8.64, 1.32, 3.5], [6.49, 10.21, 0.33], [8.46, 1.79, 9.27], [2.84, 7.57, 3.34], [8.76, 10.28, 9.68], [2.72, 10.05, 8.08], [3.29, 5.55, 11.19], [1.56, 5.57, 5.34], [6.01, 2.18, 11.06], [9.56, 4.12, 4.36], [8.2, 0.81, 0.39], [2.48, 2.99, 5.09], [3.32, 9.98, 5.22], [4.97, 6.62, 2.09], [8.6, 5.73, 6.85], [4.12, 4.97, 7.07], [10.21, 7.3, 8.97], [8.0, 8.29, 5.2], [9.25, 11.15, 5.34], [1.35, 1.43, 11.54], [5.32, 7.86, 4.54], [11.56, 9.87, 8.86], [0.77, 7.69, 7.39], [7.37, 5.9, 4.05], [10.78, 9.18, 11.25], [0.65, 10.71, 6.37], [3.95, 0.13, 0.57], [0.44, 8.7, 1.94]]}}, "density": {"method": "The volume that VASP's r²SCAN gave after the learned potential's quench.", "known_error": "Against 31 measured amorphous metals it was 3% high on average, and its root-mean-square error in a change was 9%.", "g_per_cm3": 16.2}, "resistivity": {"method": "Calculated by the Kubo–Greenwood formula, in r²SCAN without spin, by our plane-wave PAW DFT code, at 500 eV on a shifted 3×3×3 mesh. The formula's delta function is broadened to a half-width of 0.1 eV at 1/e of its height. The conductivity is averaged over the axes. The structure is VASP's relaxed one, with no thermal motion, so the temperature enters only by the Fermi function. Spin–orbit coupling, localisation beyond the cell, and a real sample's impurities, voids and surfaces are left out.", "known_error": "It narrowly missed our bar on 93 measured amorphous metals with under 40% of Mn, Fe and Co. It was about 10% low on average, and the root-mean-square error of the logarithm was 26% (32% among films), against 53% for one constant. By a split made afterwards, the 71 that are based on transition metals give 21% against 28%, with 83% of clearly different pairs in the right order, where our bar is 85%. All ten that measure over 300 µΩ cm came out at 0.4 to 0.7 of that. Only one of the 93 held nitrogen, and none was a boride or phosphide of an early transition metal.", "cautions": ["Some of these results are doubtful; see the notes after them."], "at_300_k_microohm_cm": 168.0, "at_other_broadenings_microohm_cm": {"0.05 eV": 186.0, "0.2 eV": 163.0, "0.4 eV": 153.0}, "notes_on_the_results": {"cautions": ["In this cell, the program found no broadening at which the conductivity is level at 300 K.", "Among the checked alloys that were calculated at 100 to 200 µΩ cm, one constant did as well as this method (22%), so a small difference from another such alloy may not be real."]}}, "density_of_states": {"method": "Our sums over the same levels, in r²SCAN without spin, by our plane-wave PAW DFT code, each broadened by exp(−x²/s²) with s = 0.15 eV, and counting both spins.", "known_error": "It wasn't checked against measurements. A measured Sommerfeld coefficient is larger than the bare one, by the electrons' coupling to vibrations and spins.", "at_the_fermi_level_per_ev_and_atom": 0.57}, "run_times": ["r²SCAN ground state and Kubo–Greenwood sums in our DFT code (100 atoms): 210 s on 16 vCPUs (AMD EPYC)."]}